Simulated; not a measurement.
{"formula": "Li2In2SiS6", "space_group": "Cc", "property": "the gap in a hybrid whose share of exact exchange follows the crystal's screening", "method": {"name": "a dielectric-dependent hybrid, starting from the crystal as relaxed in r²SCAN", "program": "dft", "run_in": "DD-r²SCANH with spin–orbit coupling", "in_general": "DD-r²SCANH is r²SCAN with a share 1/ε∞ of exact exchange at every range. Elements beyond Ni bring spin–orbit coupling, except beside some lanthanides. Zero-point motion, narrowing wide gaps by up to 1 eV, is omitted. Allowing for both, over 39 solids (Riemelmoser et al., 2026, Nat. Commun. 17, 8323) its mean error was 0.1 eV for gaps under 4.5 eV and 0.4 above. HSE06 rivals it only below 2 eV. The DFT code gives the permittivity and the levels, and our own scripts find the band edges among them.", "caveats": ["This hybrid has no fitted number, but its authors chose r²SCAN as its base by agreement with measured band gaps, and this crystal may have been among those compared."]}, "notes": ["The DFT code calculated the crystal as relaxed in r²SCAN, with no atom moved, in the dielectric-dependent hybrid DD-r²SCANH, which here is r²SCAN with 21.4% exact exchange at every range."], "structure": {"cell": {"a": 12.17, "b": 7.077, "c": 12.15, "beta": 110.04}, "sites": [["Li", "4a", 0, 0.101, 0], ["Li", "4a", 0.2082, 0.2937, 0.6599], ["In", "4a", 0.0218, 0.4022, 0.3093], ["In", "4a", 0.344, 0.0694, 0.0046], ["Si", "4a", 0.2741, 0.2322, 0.2483], ["S", "4a", 0.0159, 0.2545, 0.4916], ["S", "4a", 0.2007, 0.2563, 0.0638], ["S", "4a", 0.2065, 0.0142, 0.7998], ["S", "4a", 0.2259, 0.4768, 0.3226], ["S", "4a", 0.3953, 0.2293, 0.6189], ["S", "4a", 0.4587, 0.2428, 0.3046]], "relaxed_in": "r²SCAN", "starting_structure": "a measured one from the Crystallography Open Database"}, "values": {"band_gap_by_DD-r²SCANH_in_eV": 3.99, "excess_of_the_least_direct_gap_over_the_band_gap_by_DD-r²SCANH_in_eV": 0, "electronic_permittivity_by_r²SCAN": 4.68}, "notes_on_the_results": {"notes": ["That share is the inverse of the electronic permittivity, which by perturbation theory in r²SCAN is 4.68, the mean of the principal values 4.35, 4.68 and 5.01.", "Band gap in DD-r²SCANH, with spin–orbit coupling: 3.99 eV, direct, at Γ. Without the coupling the band gap is the same. The change that the coupling makes was found on a coarser k-mesh."]}, "run_times": {"this_calculation": ["r²SCAN DFPT permittivity and Born charges with their ground state (22 atoms, 32 k-points, further k-points of its own for the field's response): 53 s on 16 vCPUs (AMD EPYC).", "r²SCAN-based global hybrid single point with band energies (22 atoms, 24 k-points, bands at 2 k-points): 2.0 min on 32 vCPUs (Intel Xeon).", "r²SCAN-based global hybrid single point with band energies (22 atoms, 15 k-points, bands at 5 k-points): 5.4 min on 16 vCPUs (AMD EPYC).", "r²SCAN+SOC single point with band energies (22 atoms, 15 k-points, with a search for the band edges over many further k-points): 61 s on 16 vCPUs (AMD EPYC).", "r²SCAN-based global hybrid+SOC single point (22 atoms, 15 k-points): 8.7 min on 16 vCPUs (AMD EPYC).", "Together these used 5.4 vCPU-hours."]}}